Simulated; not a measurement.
{"fragment": "NHN", "formula": "HN2", "face": "Mo(110)", "about": "Part of a network of reactions for the thermal atomic layer deposition of Mo on itself. The slab was cut from the crystal at rev-vdW-DF2's lattice (a = 3.149 Å), and is 6.7 Å thick, with its lowest 50% of atoms held. In rev-vdW-DF2's tests of this slab with Cl, CO and an adatom, a finer k-mesh than the energies' moved an energy of adsorption by up to 0.03 eV (1.5%), a wider cell (where the site was the same) by 0.02 eV (0.8%), and more held layers by 0.02 eV (0.9%), where the percentages are of those energies' mean size. ", "method": "Plane-wave PAW DFT. rev-vdW-DF2 made the structures and vibrations, from starts that learned potentials proposed, and r²SCAN+rVV10, optB88-vdW and RPBE are single points on those structures. optB88-vdW is close kin to rev-vdW-DF2, so their agreement shows little, and RPBE has no dispersion, so it binds large fragments too weakly. A star marks what is adsorbed. Each fragment is alone in its cell on a clean face, where a film that grows is crowded and rough. Energies are electronic, with no zero-point energy unless they say so. The slab is Mo64, with its lowest 32 atoms held, in a cell of 1.12 nm² by 22.5 Å, with a dipole correction. Its k-mesh is 2×2 shifted for structures and 3×3 for energies, which are extrapolated from a Gaussian smearing of 0.2 eV. Each energy had a search for lower electronic states. rev-vdW-DF2's also tested for a magnet, and the other methods have spin only where it found one. Free molecules and solids were relaxed in rev-vdW-DF2 too, in cells and meshes of their own, and each method has one cutoff for them and the slab. Atoms count as bonded within 1.22 times the sum of their covalent radii plus 0.1 Å, and hollows of different stacking aren't told apart. Wavenumbers are with the slab held still, so by the reduced mass the stretch of a bond to one of its atoms is too low, by up to about half where that atom is much the lighter.", "search": "The learned potential PET-MAD relaxed 40 starts, which were made by docking it at random sites. It then tried 16 changes to the lowest. Another learned potential relaxed 96 more starts. DFT relaxed 3 of the proposed structures.", "known_errors": ["Against 9 binding energies of H, O and small molecules on Ru, Rh and Ir, derived from measurements, the mean absolute error was 0.33 eV (29% of the mean size) in rev-vdW-DF2, 0.49 (43%) in r²SCAN+rVV10, 0.33 (29%) in optB88-vdW and 0.29 (25%) in RPBE. In rev-vdW-DF2, all of them were too strong. RPBE's error is mostly that of NH₃ and two alkanes, which it binds too weakly or not at all. In rev-vdW-DF2, 7 differences between them of over 0.2 eV (0.61 on average) were 25% off, and 100% had the right sign. So rev-vdW-DF2 missed our pass mark (0.2 eV and 25%, with differences under 50% off and 85% right in sign). Trends between faces are barely tested. No measured case had a halogen, a precursor or a large ligand, or was on Mo or a compound.", "A random 75 early fragments were searched again, about three times as hard and from another seed. In rev-vdW-DF2 that found a state over 0.1 eV lower (3% of a mean formation energy) in 6 of them, by at most 0.8 eV. The larger ones among them had had about 50 to 65 starts on PET-MAD, where later ones have 112."], "first_starts_that_became_something_else_on_PET-MAD": {"NH* + N*": 1}, "formation_energy_eV": {"reaction": "2 NH3(g) → NHN* + 2.5 H2(g)", "rev-vdW-DF2": -0.25, "r²SCAN+rVV10": -0.16, "optB88-vdW": -0.29, "RPBE": 0.6, "range": "0.89 eV, 274% of their mean size (0.13 eV without RPBE)", "signs": "differ, but only by RPBE's"}, "in_rev-vdW-DF2": {"bonded": "N to 3 Mo; N to 2 Mo", "bonds_to_the_slab_Å": {"N1–Mo(s)": [2.01, 2.17, 2.2], "N2–Mo(s)": [2.1, 2.2]}, "own_bonds_Å": {"N1–N2": 1.43, "N2–H3": 1.03}, "bader_charge_e": -1.27, "bader_charges_e": {"N1": -0.86, "N2": -0.8, "H3": 0.39}, "work_function_eV": {"clean": 4.84, "with_it": 4.57}, "d_band_centre_of_the_bonded_atoms_when_clean_eV": -0.21, "largest_move_of_a_slab_atom_Å": 0.14, "wavenumbers_cm-1": "215 316 355 452 475 615 881 1196 3336", "structure_Å": "N1 0.00 0.00 1.27; N2 -0.64 1.23 1.62; H3 -0.49 1.49 2.60; Mo(s) -1.25 -0.97 0.03; Mo(s) 1.57 -0.91 0.10; Mo(s) 0.66 1.69 0.04; Mo(s) -2.17 1.72 0.12"}, "run_times": ["a search for a fragment's poses with the learned potential PET-MAD (67 atoms): 155 s on 16 vCPUs (AMD EPYC).", "relaxations with a learned potential, and not DFT (67 atoms): 13 s on one shared H100.", "rev-vdW-DF2 relaxation of a slab, 4 runs (64 to 67 atoms): 29 to 109 s each on 16 vCPUs (AMD EPYC).", "rev-vdW-DF2 single point on a slab, with a search for lower electronic states, 3 runs (64 to 67 atoms): 19 to 261 s each on 16 vCPUs (AMD EPYC).", "r²SCAN+rVV10 single point on a slab, with a search for lower electronic states, 2 runs (64 to 67 atoms): 123 to 137 s each on 16 vCPUs (AMD EPYC).", "optB88-vdW single point on a slab, with a search for lower electronic states, 2 runs (64 to 67 atoms): 37 to 59 s each on 16 vCPUs (AMD EPYC).", "RPBE single point on a slab, with a search for lower electronic states, 2 runs (64 to 67 atoms): 32 to 44 s each on 16 vCPUs (AMD EPYC).", "rev-vdW-DF2 force constants of an adsorbate by finite differences in the DFT code (67 atoms): 269 s on 16 vCPUs (AMD EPYC)."]}